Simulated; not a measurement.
{"formula": "NbN", "space_group": "P-6m2", "property": "dilute substitutional solute", "of": {"solute": "Sn"}, "method": {"name": "r²SCAN supercell, relaxed in a fixed cell and corrected for its strain", "program": "dft", "known_error": "In pure non-magnetic metals, plain r²SCAN missed 22 measured heats of solution by 0.13 eV on average and up to 0.5, 32 changes of volume by 0.6 Å³ and up to 3.8, with transition metals' the worst, and 18 bindings with a vacancy by 0.07 eV and up to 0.2, and all three heats at saturation were 0.3 to 0.7 eV too high; no compound was checked."}, "notes": ["One atom of Sn took the place of one of Nb or N in a supercell of 64 atoms that repeats every 9.7 Å, and the atoms were relaxed in the fixed cell. Each of two unlike sites was calculated.", "No site between the atoms was calculated. Each relaxation kept its starting symmetry, so a lower form with less would have been missed. Zero-point motion and the entropy of vibrations are left out.", "The remaining notes are on the crystal's structure and ground state.", "A real form can lie above another if it is made at high pressure or temperature. DFT can also misrank two forms, as r²SCAN puts rutile above anatase, and hcp Co above bcc."], "structure": {"cell": {"a": 2.953, "c": 2.877}, "sites": [["Nb", "1a", 0, 0, 0], ["N", "1d", "1/3", "2/3", 0.5]], "relaxed_in": "r²SCAN", "starting_structure": "a calculated one from the Materials Project"}, "values": {"replaces": "Nb", "heat_of_solution_from_its_element_eV": 3.73, "chemical_potential_of_the_replaced_atom_for_that_heat_from_its_element_eV": -1.63, "heat_of_solution_at_saturation_eV": 3.73, "change_of_volume_Å3_per_solute_atom": 4.4}, "ground_state": {"method": "r²SCAN", "program": "dft", "energy_above_hull_meV_per_atom": 6, "magnetic_order": "none"}, "notes_on_the_results": {"notes": ["Its heat of solution on Nb is 3.73 eV, counted from grey Sn (space group Fd-3m). That is for the growth of the host that favours the solute most, with a chemical potential, counted from the element at 0 K, of −1.63 eV for Nb, in equilibrium with N₂ gas at 1000 K and 1 bar. It would be 9.08 eV on N, in the growth that favours each. So those differences aren't site preferences. In a growth in which the host is poorest in Nb, the Sn prefers the site of Nb to that of N by 6.49 eV. In a growth in which the host is poorest in N, the Sn prefers the site of Nb to that of N by 4.21 eV. None of the compounds of Sn that were calculated would form first in that growth, so the heat at saturation is the same. The higher that is, the less dissolves. r²SCAN puts grey tin about 0.1 eV too low beside the metal, which raises a heat that is counted from it.", "Relaxing moves the nearest atoms: 6 N by 0.13 Å outwards on average. By the cell's stress and the host's bulk modulus, each atom of Sn would swell the crystal by 4.4 Å³, or 40% of a mean atom's volume. For the fixed cell's strain, 0.02 eV has been taken off its energy there. No moment was put on the solute.", "The remaining notes are on the crystal's structure and ground state.", "The crystal lies 6 meV per atom above another structure of this formula, one built by analogy with a form of TaN, in space group P-62m."]}, "run_times": {"this_property": ["Choice of a supercell: 4 s on 16 vCPUs (AMD EPYC).", "r²SCAN single point, 3 runs (2 atoms, 6,912 k-points): 8 to 14 s each on 4 vCPUs (AMD EPYC), summing to 32 s.", "r²SCAN single point, 4 runs (64 atoms): from 57 s (3×3×3 k-mesh, spin-polarised) to 2.2 min (6×6×6 k-mesh) on 16 vCPUs (AMD EPYC), summing to 6.5 min.", "r²SCAN relaxation in a fixed cell, 4 runs (64 atoms, 3×3×3 k-mesh): from 53 s (4 steps) to 58 s (6 steps) on 16 vCPUs (AMD EPYC), summing to 3.7 min.", "Together these used 2.8 vCPU-hours.", "Its runs, timed or not, include those on the perfect crystal, but not any shared ones behind its elements' energies and its competing phases."]}}